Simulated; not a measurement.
{"formula": "AgInO2", "space_group": "R-3m", "property": "point defect", "of": {"defect": "O vacancy"}, "method": {"name": "DD-RSH-CAM supercell at one k-point, with the atoms held where r²SCAN left them after a search in PBEsol, and corrected for its size", "program": "VASP 6.6.1, with our DFT code for the band gap and the permittivities, and pydefect 0.10.1 for the correction", "known_error": "Seven anion vacancies' levels were 0.2 eV from measured ones on average."}, "notes": ["Charges from +2 to 0 were calculated, in a supercell of 64 atoms whose images lie 9.9 Å apart. There, at one k-point, VASP relaxed seven defect structures with PBEsol, and then, with r²SCAN, the best at each charge that the defect held. A relaxation stops, often at its first step in the second functional, once it is predicted to gain under 4 meV more in the first or 8 meV in the second, and that gain is counted. One that runs out of steps may have up to 50 meV left. The size correction (after Kumagai and Oba) uses a static permittivity of 7.4 to 9.0 by axis.", "In our tests on nine oxides of Zn, Cd or main-group metals, DD-RSH-CAM's gap was always wider than the measured one, by 0.7 eV on average. So this gap may be too wide, and levels may lie nearer one edge or both than is given.", "The remaining notes are on the crystal's structure and ground state.", "r²SCAN puts Cu's and Ag's filled d levels too high, so such a compound's gap is typically 0.8 to 1.5 eV too narrow, and can close."], "caution": "Some of these results are doubtful; see the notes after them.", "structure": {"cell": {"a": 3.284, "c": 18.951}, "sites": [["Ag", "3a", 0, 0, 0], ["In", "3b", 0, 0, 0.5], ["O", "6c", 0, 0, 0.11]], "relaxed_in": "r²SCAN", "starting_structure": "a measured one from the Crystallography Open Database"}, "values": {"host_band_gap_eV": 2.36, "stable_charges": [2, 1, 0], "further_charges_may_be_stable": true, "transition_levels": [{"charges": "+2/+1", "above_valence_band_eV": 0.92, "below_conduction_band_eV": 1.44}, {"charges": "+1/0", "above_valence_band_eV": 1.6, "below_conduction_band_eV": 0.76}]}, "ground_state": {"method": "r²SCAN", "program": "our DFT code", "energy_above_hull_meV_per_atom": 0, "magnetic_order": "none"}, "notes_on_the_results": {"notes": ["VASP then ran DD-RSH-CAM on three of the defect's structures and on the perfect cell, with the atoms held. Those are the states that were stable in r²SCAN or might become so, and the hybrid hasn't tested any other charge. The valence-band top is the perfect cell's highest level, moved by r²SCAN's step from its k-point to the true top, and the gap of 2.4 eV is DD-RSH-CAM's by our DFT code. DD-RSH-CAM's share of exact exchange falls from 100% at short range to 20% at long range, which is the inverse of the crystal's electronic permittivity, and is half way between at 0.3 Å.", "As the Fermi level rises through the gap, the defect's charge goes from +2 to +1, then 0. (+2/+1) lies 0.92 eV above the valence-band top and 1.44 eV below the conduction-band bottom. (+1/0) lies 1.60 eV above the valence-band top and 0.76 eV below the conduction-band bottom. No negative state was found to be stable in the gap.", "Counting from the valence-band top, the study from r²SCAN's energies, in HSE06's gap of 1.6 eV, has (+1/0) at 0.85 eV. That puts (+1/0) 0.77 eV below HSE06's conduction-band bottom. Not all of that study's levels are settled.", "At a charge of +2, its nearest Ag (at first 2.08 Å away) moves about 0.05 Å inwards, and its 3 nearest In (at first 2.18 Å away) move about 0.2 Å outwards. At a charge of +1, with one unpaired electron, its nearest Ag (at first 2.08 Å away) moves about 0.25 Å inwards, and its 3 nearest In (at first 2.18 Å away) move about 0.1 Å outwards. At a charge of 0, its nearest Ag (at first 2.08 Å away) moves about 0.4 Å inwards, and its 3 nearest In (at first 2.18 Å away) move about 0.05 Å inwards.", "No run was made at a negative charge, since the search stops where PBEsol shows no level of the defect's own for more electrons, so such a state isn't ruled out."]}, "run_times": {"this_property": ["Our DFT code, r²SCAN DFPT permittivity and Born charges with their ground state (4 atoms, 256 k-points, 256-point k-mesh for the field's response in a reduced basis): 2.1 min on 4 vCPUs (Intel Xeon).", "Our DFT code, RPA@r²SCAN dielectric matrix at one q-point with its ground state (4 atoms, 16 k-points, 530 empty bands, 150 eV screening cutoff): 2 s on 4 vCPUs (AMD EPYC).", "Our DFT code, DD-RSH-CAM single point (4 atoms, 256 k-points): 11 s on 16 vCPUs (AMD EPYC).", "Our DFT code, DD-RSH-CAM's screened stand-in single point with band energies (4 atoms, 256 k-points, bands at 3 k-points): 25 s on 16 vCPUs (AMD EPYC).", "Our DFT code, r²SCAN single point (4 atoms, 196 k-points): 3 s on 4 vCPUs (AMD EPYC).", "Our DFT code, HSE06 single point with band energies (4 atoms, 256 k-points, bands at 3 k-points): 82 s on 16 vCPUs (Intel Xeon).", "Our DFT code, r²SCAN single point with band energies (4 atoms, 432 k-points, bands at 4 k-points): 4 s on 4 vCPUs (Intel Xeon).", "Our DFT code, r²SCAN DFPT Γ-point phonons, permittivity and Born charges with their ground state (4 atoms, 256 k-points, 256-point k-mesh for the field's response in a reduced basis): 5.4 min on 4 vCPUs (Intel Xeon).", "pydefect, finite-size charge corrections, 8 runs: 2 s each on 4 vCPUs, summing to 16 s.", "Its runs, timed or not, include those on the perfect crystal, and the semilocal search for the defect's structures."]}}